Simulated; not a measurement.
{"formula": "TiSnO4", "space_group": "Cm", "property": "point defect", "of": {"defect": "Sn vacancy", "site": ["Sn", "2a", 0.6811, 0, 0.6532]}, "method": {"name": "HSE06 supercell at one k-point, with the atoms held where r²SCAN left them after a search in PBEsol, and corrected for its size", "program": "VASP 6.6.1, with our DFT code for the band gap and the permittivities, and pydefect 0.10.1 for the correction"}, "notes": ["VASP then ran HSE06 on seven of the defect's structures and on the perfect cell, with the atoms held. Those are the states that were stable in r²SCAN or might become so, and the hybrid hasn't tested any other charge. The valence-band top is the perfect cell's highest level, moved by r²SCAN's step from its k-point to the true top, and the gap of 3.7 eV is HSE06's by our DFT code. These values leave out spin–orbit coupling, which hardly changes the ground state's gap.", "At a charge of −2 or above, the vacancy's holes can bond the anions around it in many ways. So further starting structures brought those anions together, or moved one towards the empty site. The most promising new structures, if any, were also relaxed in r²SCAN, and count where it finds them clearly lower. A still lower one isn't ruled out.", "Each charge's spin was chosen at a k-point that splits degenerate levels, and in PBEsol unless another came close there, so a higher one may be the true one. Only the nearest neighbours are listed, so longer bonds may be left out.", "The remaining notes are on the crystal's structure and ground state.", "The gap in r²SCAN is typically 20 to 30% too narrow, by our tests."], "caution": "Some of these results are doubtful; see the notes after them.", "values": {"host_band_gap_eV": 3.67, "stable_charges": null, "transition_levels": [{"charges": "+1/0", "above_valence_band_eV": 1.31, "below_conduction_band_eV": 2.36}, {"charges": "0/-1", "above_valence_band_eV": 1.31, "below_conduction_band_eV": 2.36}, {"charges": "-1/-4", "above_valence_band_eV": null, "below_conduction_band_eV": null}]}, "structure": {"cell": {"a": 9.078, "b": 6.603, "c": 7.346, "beta": 112.33}, "sites": [["Ti", "2a", 0, 0, 0], ["Ti", "2a", 0.02, 0, 0.5073], ["Ti", "2a", 0.3414, 0, 0.8175], ["Sn", "2a", 0.343, 0, 0.317], ["Sn", "2a", 0.6761, 0, 0.1499], ["Sn", "2a", 0.6811, 0, 0.6532], ["O", "2a", 0.1153, 0, 0.7772], ["O", "2a", 0.2446, 0, 0.5303], ["O", "2a", 0.4383, 0, 0.1052], ["O", "2a", 0.5667, 0, 0.8463], ["O", "2a", 0.7909, 0, 0.4534], ["O", "2a", 0.9136, 0, 0.1893], ["O", "4b", 0.0144, 0.297, 0.4802], ["O", "4b", 0.1692, 0.1922, 0.1442], ["O", "4b", 0.351, 0.3019, 0.829]], "relaxed_in": "r²SCAN", "starting_structure": "a calculated one from the Materials Project"}, "ground_state": {"method": "r²SCAN", "program": "our DFT code", "energy_above_hull_meV_per_atom": 34, "magnetic_order": "none"}, "notes_on_the_results": {"notes": ["Charges from +2 to −4 were calculated, in a supercell of 90 atoms whose images lie 9.9 Å apart. There, at one mean-value k-point, away from Γ, VASP relaxed 59 defect structures with PBEsol, and then, with r²SCAN, the best at each charge that the defect held. A relaxation stops, often at its first step in the second functional, once it is predicted to gain under 4 meV more in the first or 8 meV in the second, and that gain is counted. One that runs out of steps may have up to 50 meV left. The size correction (after Kumagai and Oba) uses a static permittivity of 19 to 59 by axis. Of three sites it is on the one that is lowest at a charge of −4, by 0.03 and 0.10 eV in PBEsol. Its other charges were started only there, and on another site its levels may differ.", "The study in r²SCAN has these doubts. The closed shell at a charge of −2 came out unstable beside a stable open one, from whose structure it wasn't started. So a lower form or spin of it may have been missed, and its energy and levels aren't settled. The hybrid ran only on its structures, so a level beside a charge of −2 isn't settled here either.", "As the Fermi level rises through the gap, the defect's charge seems to go from +1 to 0, then −1, then −4. (+1/0) lies 1.31 eV above the valence-band top and 2.36 eV below the conduction-band bottom. (0/−1) lies 1.31 eV above the valence-band top and 2.36 eV below the conduction-band bottom. (−1/−4) isn't settled, and came out 1.41 eV above the valence-band top and 2.26 eV below the conduction-band bottom. It takes more than one electron at once (negative U), and there the charge −2 lies 0.64 eV higher and −3 lies 0.56 eV higher.", "Counting from the valence-band top, the study from r²SCAN's energies, in the same gap, has (+1/0) at 1.17 eV; (0/−1) at 1.29 eV; (−1/−4) at 1.32 eV. Not all of that study's levels are settled.", "At a charge of −4, its 6 nearest O (at first 2.06 Å away) move about 0.15 Å outwards. At a charge of −1, with one unpaired electron and 92% of the atoms' spin on two O, one O atom nearby moves 1.2 Å, and then has 1 O at 1.34 Å. At a charge of 0, with two unpaired electrons and 89% of the atoms' spin on two O, one O atom nearby moves 1.5 Å towards the site, and then has 1 O at 1.24 Å. At a charge of +1, with one unpaired electron and 82% of the atoms' spin on two O, one O atom nearby moves 2.0 Å, into the empty site, and then has 2 O at 1.34 to 1.38 Å.", "At a charge of +1, HSE06 leaves a force of 1.6 eV/Å, net of any in the perfect cell, on an atom, so that state might gain up to some tenths of an eV by relaxing.", "The charge 0 is stable by only 0.01 eV, which is within this method's error, so it may not be stable at all. In such a compound of Ti, HSE06's gap may be too wide as well as too narrow, and the levels' depths err with it.", "The remaining notes are on the crystal's structure and ground state.", "Another structure of this formula, one from the Materials Project in space group Cmmm, lies 9 meV per atom below the crystal."], "on_the_method": {"known_error": "This sort of defect wasn't checked systematically, but donors' levels deeper than 0.1 eV were 0.3 eV from measured ones on average, and anion vacancies' 0.5 eV."}}, "run_times": {"this_property": ["Our DFT code, r²SCAN single point (18 atoms, 48 k-points): 13 s on 4 vCPUs (AMD EPYC).", "Our DFT code, HSE06 single point (18 atoms, 48 k-points): 56 s on 16 vCPUs (AMD EPYC).", "Our DFT code, r²SCAN single point with band energies (18 atoms, 100 k-points, bands at 4 k-points): 22 s on 4 vCPUs (AMD EPYC).", "Our DFT code, r²SCAN DFPT Γ-point phonons, permittivity and Born charges with their ground state (18 atoms, 75 k-points, further k-points of its own for the field's response): 65 s on 16 vCPUs (AMD EPYC).", "pydefect, finite-size charge corrections, 62 runs: 2 to 7 s each on 4 vCPUs, summing to 2.5 min.", "Its runs, timed or not, include those on the perfect crystal, and the semilocal search for the defect's structures."]}}